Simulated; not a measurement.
{"formula": "CaPd4Pt2", "space_group": "I4/mmm", "property": "optical response and colour of a metal", "method": {"name": "r²SCAN", "program": "dft", "known_error": "In our tests on 21 metals, its reflectance near 633 nm missed the measured one by 4 percentage points in the median, but by 19 to 28 in copper, TiN and AuAl₂, and in an earlier test by 38 in VN."}, "notes": ["The spectrum is that of independent particles, without local fields or spin–orbit coupling. The free electrons' damping isn't calculated, but taken as 0.1 eV. The transitions between bands are smeared by 0.1 eV, and their lifetimes, which would smooth peaks and dips, are left out.", "A reflectance is a flat surface's at normal incidence, and the colour is that of its mirror reflection in daylight. They and ε are means over polarisations. The film is free-standing and has that mean ε, and the sunlight is AM1.5G. The sphere is far smaller than the wavelength, and a value for a range is a mean over photon energy.", "The lowest plasmon is taken as the first energy at which ε₁ rises through zero with an ε₂ under 2, or under 5 if that zero is sharp. The strongest peak of energy loss can lie far higher."], "values": {"unscreened_plasma_energy_of_free_electrons_eV": 5.01, "least_unscreened_plasma_energy_over_polarisations_eV": 4.58, "polarisation_of_plasmon_and_onset": "along c", "lowest_plasmon_eV": 7.49, "interband_onset_eV": null, "reflectance_percent": {"450 nm": 53, "550 nm": 56, "633 nm": 61, "650 nm": 62}, "permittivity_at_633_nm": {"ε1": -7.5, "ε2": 16}, "interband_ε2": {"0.5 eV": 79, "0.75 eV": 34, "1 eV": 31, "1.25 eV": 25, "1.5 eV": 22, "2 eV": 15, "3 eV": 11, "5 eV": 5.8}, "plasmonic_quality_−ε1/ε2_at_633_nm": 0.46, "colour_CIELAB": {"L*": 80, "a*": 1, "b*": 4, "C*": 4}, "sunlight_absorbed_by_an_opaque_piece_percent": 35, "daylight_through_a_10_nm_film_percent": 28, "width_of_hyperbolic_range_eV": 0.0, "absorption_of_a_small_sphere_in_water_um2_per_um3": {"400 to 700 nm": 19, "700 to 1350 nm": 5.2}, "mean_interband_ε2_from_800_to_2500_nm": 33}, "structure": {"cell": {"a": 6.684, "c": 5.3}, "sites": [["Ca", "2a", 0, 0, 0], ["Pd", "8h", 0.2961, 0.2961, 0], ["Pt", "4d", 0, 0.5, 0.25]], "relaxed_in": "r²SCAN", "starting_structure": "a calculated one from the Alexandria database"}, "ground_state": {"method": "r²SCAN", "program": "dft", "energy_above_hull_meV_per_atom": 55, "magnetic_order": "none"}, "notes_on_the_results": {"notes": ["The free electrons' plasma energy is 5.01 eV (4.6 across c and 5.8 along c). The plasmon is given for light polarised along c, where the crystal conducts best. With the transitions between bands, the lowest plasmon lies at 7.49 eV, where that polarisation's ε₁ rises through zero and ε₂, with the free electrons' part, is 1.9. By axis, the lowest plasmons are: none under 8 eV (a zero at 7.52 eV is too damped) across c and 7.49 eV along c.", "For light polarised along c, the ε₂ of the transitions between bands is already over 1 at 0.3 eV, the lowest energy that is looked at, so no onset is given. A clear window, in which it stays under 1 just above the plasmon, is looked for only where the plasmon lies under 5 eV.", "At 633 nm, by axis, ε is −3.9 + 17i across c and −15 + 16i along c. Depending on the polarisation, it reflects 56% across c and 72% along c, a contrast of 16 points.", "The absorption of a small sphere of it in water has no strong, clear peak between 0.5 and 5 eV, but rises to 89 μm² per μm³ by 5 eV. The sphere's plasmon needs ε₁ near −3.5 and a small ε₂."]}, "run_times": {"this_property": ["r²SCAN single point with independent-particle optics (7 atoms, 8×8×8 k-mesh, 131 bands, k·p interpolation between the k-points): 83 s on 4 vCPUs (AMD EPYC)."]}}